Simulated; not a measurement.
{"formula": "Ag2V3SeS6", "space_group": "Amm2", "property": "electric field gradients and quadrupole couplings", "method": {"name": "r²SCAN", "program": "dft", "known_error": "In our tests on 74 crystals, none a known magnet or with a U, 83 quadrupole couplings lay typically 10% from the measured ones, but small ones can be far off, and in four salts with nearly degenerate d orbitals Fe's Mössbauer splittings were mostly 1.6 to 3 times too large."}, "notes": ["The gradients are for atoms at rest. Vzz is the tensor's principal value of largest size. A coupling is the size of eQVzz/h, for the isotope's tabulated quadrupole moment Q (Stone, IAEA, INDC(NDS)-0833, 2021). A site's number counts its element's sites in the structure's order.", "The gradients are those of the magnetic state, whose order, uneven filling of the orbitals or slight distortion can give a site a gradient or an asymmetry that the structure's symmetry forbids. Where it makes a site's atoms differ, the largest is given. An NQR line leaves out the hyperfine field of that order, which would split it."], "caution": "Some of these results are doubtful; see the notes after them.", "structure": {"cell": {"a": 7.806, "b": 9.693, "c": 5.603}, "sites": [["Ag", "4d", 0, 0.164, 0], ["V", "2b", 0.5, 0, 0.103], ["V", "4e", 0.5, 0.1714, 0.6058], ["Se", "2a", 0, 0, 0.4332], ["S", "4c", 0.3205, 0, 0.4378], ["S", "8f", 0.3137, 0.166, 0.9388]], "relaxed_in": "r²SCAN", "starting_structure": "a calculated one, made by putting other elements into a structure from the Materials Project or the Crystallography Open Database and relaxing it with the learned potential PET-OMat"}, "values": {"sites": {"Ag": {"Vzz_1e21_V_per_m2": -11.7, "asymmetry": 0.67}, "V1": {"Vzz_1e21_V_per_m2": -4.63, "asymmetry": 0.7, "Vzz_axis": "along a", "isotope": "51V", "quadrupole_coupling_size_MHz": 5.82, "highest_NQR_line_MHz": 1.18}, "V2": {"Vzz_1e21_V_per_m2": -4.51, "asymmetry": 0.62, "Vzz_axis": "along a", "isotope": "51V", "quadrupole_coupling_size_MHz": 5.67, "highest_NQR_line_MHz": 1.17}, "Se": {"Vzz_1e21_V_per_m2": 62.8, "asymmetry": 0.03}, "S1": {"Vzz_1e21_V_per_m2": 5.84, "asymmetry": 0.01, "isotope": "33S", "quadrupole_coupling_size_MHz": 9.8, "highest_NQR_line_MHz": 4.9}, "S2": {"Vzz_1e21_V_per_m2": -0.79, "asymmetry": 0.95, "isotope": "33S", "quadrupole_coupling_size_MHz": 1.33, "highest_NQR_line_MHz": 0.758}}}, "ground_state": {"method": "r²SCAN", "program": "dft", "energy_above_hull_meV_per_atom": 4, "magnetic_order": "antiferromagnetic"}, "notes_on_the_results": {"notes": ["By Löwdin's projections, V1's d orbitals hold 3.88 electrons, and dxy + dx²−y² − (dxz + dyz)/2 − dz² is −0.08, with z along the axis of Vzz; V2's d orbitals hold 3.88 electrons, and dxy + dx²−y² − (dxz + dyz)/2 − dz² is −0.10, with z along the axis of Vzz. These counts move charge from anions to cations, so they compare only between sites with like neighbours, and to about 0.03 electron. A positive imbalance makes Vzz more positive, but uneven p orbitals, which aren't counted, often outweigh it.", "At Ag, Se, S1 and S2, a coarser mesh of k-points may change the gradient by up to a quarter, or by 0.04 × 10²¹ V/m² where it is small.", "Where the asymmetry is near 1, Vzz's sign and axis say little.", "The remaining notes are on the crystal's structure and ground state.", "The crystal's relaxation began in space group P-62m with 12 atoms in the primitive cell, and didn't keep that symmetry.", "DFT often gives a metal weak moments that the real one lacks, so this one's may not be real.", "Against the structure on which the magnetic orders were first compared, the lowest one's relaxation strains the crystal by up to 1.5% and shifts atoms by up to 0.29 Å.", "The ground state's bands, in r²SCAN, touch or overlap only slightly, and that functional can close a real gap."]}, "run_times": {"this_property": ["r²SCAN single point with electric field gradients, 2 runs (24 atoms, spin-polarised): 5.6 min (210 k-points) and 9.5 min (450 k-points) on 16 vCPUs (AMD EPYC).", "r²SCAN single point (24 atoms, 210 k-points, spin-polarised): 5.1 min on 16 vCPUs (AMD EPYC).", "Together these used 5.4 vCPU-hours."]}}